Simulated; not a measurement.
{"formula": "ZrSnO4", "space_group": "C2/c", "property": "Seebeck coefficient against doping and temperature", "of": {"carriers": "holes"}, "method": {"name": "Boltzmann equation at a constant relaxation time, on HSE06's bands with spin–orbit coupling, as our own script fitted them to its levels and r²SCAN's", "program": "The DFT code and BoltzTraP2 26.3.1", "known_error": "In our only tests with gaps over 1 eV in r²SCAN, on three oxides and TiCoSb, whose gaps reach 2.2 eV, it fell short of all 14 measured coefficients, typically by a third."}, "notes": ["BoltzTraP2 interpolated the bands from 358 k-points that symmetry leaves distinct, and misses further points near the edges by about 1 meV.", "Each mass is that of one parabolic band with as many holes and the same conductivity or Seebeck coefficient.", "The values without an axis are for grains of all orientations side by side. In so low a symmetry the axes are the conductivity's principal ones, which are found anew at each doping and temperature.", "While one sign of carrier conducts, the coefficient depends on how the relaxation time changes with energy, and not on its length. The second set of values has scattering in proportion to the density of states, which in doped crystals missed measurements by more, nearly always falling short, and sometimes had the wrong sign.", "Doping only moves the Fermi level in the static crystal's bands, which is crude at 10²¹ per cm³. Phonon drag and polarons are left out, and whether the crystal can be so doped or so heated isn't calculated.", "The remaining notes are on the crystal's structure and ground state.", "The gap in r²SCAN is typically 20 to 30% too narrow, by our tests."], "caution": "Some of these results are doubtful; see the notes after them.", "structure": {"cell": {"a": 6.844, "b": 10.61, "c": 5.061, "beta": 131.5}, "sites": [["Zr", "4e", 0, 0.1366, 0.25], ["Sn", "4e", 0, 0.5978, 0.25], ["O", "8f", 0.1783, 0.2851, 0.6601], ["O", "8f", 0.2432, 0.031, 0.7441]], "relaxed_in": "r²SCAN", "starting_structure": "a calculated one from the Alexandria database"}, "values": {"net_doping_per_cm3": [1e+18, 1e+19, 1e+20, 1e+21], "seebeck_coefficient_microvolt_per_K": {"300 K": [659, 461, 269, 128], "600 K": [809, 611, 416, 239], "900 K": [881, 683, 485, 294]}, "seebeck_coefficient_with_scattering_by_density_of_states_microvolt_per_K": {"300 K": [590, 393, 200, 34], "600 K": [699, 501, 304, 126], "900 K": [781, 583, 386, 200]}, "seebeck_coefficient_by_axis_microvolt_per_K": {"best conducting": {"300 K": [657, 459, 266, 113], "600 K": [788, 589, 393, 216], "900 K": [861, 663, 465, 275]}, "second": {"300 K": [655, 458, 266, 144], "600 K": [835, 637, 441, 266], "900 K": [897, 699, 501, 307]}, "third": {"300 K": [669, 472, 282, 142], "600 K": [820, 622, 426, 244], "900 K": [893, 695, 497, 305]}}, "conductivity_over_relaxation_time_1e18_per_ohm_m_s": {"300 K": [0.0097, 0.097, 0.94, 7.5], "600 K": [0.007, 0.069, 0.69, 6.3], "900 K": [0.0058, 0.058, 0.57, 5.5]}, "conductivity_over_relaxation_time_by_axis_1e18_per_ohm_m_s": {"best conducting": {"300 K": [0.015, 0.15, 1.5, 11], "600 K": [0.0098, 0.098, 0.96, 8.5], "900 K": [0.0073, 0.073, 0.72, 6.8]}, "second": {"300 K": [0.0086, 0.085, 0.82, 6.3], "600 K": [0.0067, 0.067, 0.67, 6.4], "900 K": [0.0062, 0.062, 0.62, 6.1]}, "third": {"300 K": [0.0055, 0.054, 0.53, 4.7], "600 K": [0.0043, 0.043, 0.43, 4.0], "900 K": [0.0038, 0.038, 0.37, 3.6]}}, "fermi_level_below_the_valence_band_top_eV": {"300 K": [-0.14, -0.08, -0.01, 0.08], "600 K": [-0.34, -0.23, -0.1, 0.03], "900 K": [-0.59, -0.41, -0.23, -0.04]}, "conductivity_mass_in_electron_masses": {"300 K": [2.9, 2.9, 3.0, 3.8], "600 K": [4.1, 4.1, 4.1, 4.5], "900 K": [4.9, 4.9, 4.9, 5.1]}, "seebeck_mass_in_electron_masses": {"300 K": [3.6, 3.6, 3.7, 4.9], "600 K": [5.8, 5.8, 5.9, 6.7], "900 K": [6.7, 6.7, 6.7, 6.9]}, "highest_power_factor_over_relaxation_time_1e10_W_per_m_K2_s": {"300 K": 12, "600 K": 36, "900 K": 48}, "doping_at_that_power_factor_per_cm3": {"300 K": 1e+21, "600 K": 1e+21, "900 K": 1e+21}, "seebeck_coefficient_at_that_power_factor_microvolt_per_K": {"300 K": 128, "600 K": 239, "900 K": 294}, "gap_of_these_bands_eV": 5.08}, "ground_state": {"method": "r²SCAN", "program": "dft", "energy_above_hull_meV_per_atom": 67, "magnetic_order": "none"}, "notes_on_the_results": {"notes": ["The bands are r²SCAN's, corrected by a fit to HSE06's own levels at 45 k-points. Near the edges the fit misses a point that is left out of it by about 4 meV, on average.", "The bands have a gap of 5.08 eV, against a gap of 4.05 eV in r²SCAN with spin–orbit coupling.", "Within 0.3 eV of their top, the valence bands have maxima at a point near k = (0.04, 0.99, −0.12) (2 valleys), at a point near k = (0.5, 0, −0.51) (2 valleys, 0.11 eV lower), at Γ (one valley, 0.15 eV lower), at a point near k = (0.33, 1, −0.37) (2 valleys, 0.15 eV lower) and further off at other points. Here k is in the reciprocal axes of the conventional cell. Valleys with a barrier of under 15 meV between them count as one.", "The highest power factor is sought among the dopings of 10¹⁷ to 10²¹ per cm³ that give the coefficient the carriers' own sign, and leave the Fermi level within 0.5 eV of the gap. At 300, 600 and 900 K it is still rising at one of those limits.", "The remaining notes are on the crystal's structure and ground state.", "Another structure of this formula, one from Alexandria in space group Cmmm, lies 26 meV per atom below the crystal."]}, "run_times": {"this_property": ["r²SCAN+SOC single point with band energies, 7 runs (12 atoms, 75 k-points): from 4 s (bands at 14 k-points) to 30 s (bands at 125 k-points) on 16 vCPUs, summing to 91 s.", "Gaussian-process model of a hybrid's correction to the bands, 3 runs: 2 to 3 s each on 4 vCPUs (AMD EPYC), summing to 7 s.", "HSE06+SOC single point with band energies, 2 runs (12 atoms, 36 k-points, light settings): 27 s (bands at 13 k-points) and 34 s (bands at 18 k-points) on 16 vCPUs (AMD EPYC).", "BoltzTraP2, band interpolation and Boltzmann transport (12 atoms, 12 bands, 358 irreducible k-points): 9 s on 4 vCPUs (AMD EPYC).", "BoltzTraP2, band interpolation and search for valleys (12 atoms, 12 bands, 358 irreducible k-points): 5 s on 4 vCPUs (AMD EPYC).", "Together these used 42 vCPU-minutes."]}}